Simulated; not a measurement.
{"formula": "VGe2", "space_group": "P6_222", "property": "electron–phonon coupling and superconductivity", "method": {"name": "An attempt at harmonic phonons and their coupling to the electrons by linear response in r²SCAN, without spin–orbit coupling, and then at the isotropic Eliashberg equations, with an assumed μ* of 0.13, the conventional value (arXiv:cond-mat/9604124), which we take at the phonons' root mean square energy", "program": "dft", "known_error": "In our tests on 39 superconductors it gave 0.3 to 5.5 times the measured transition temperature, and typically 1.3 times, on 20 its λ was typically 1.5 times the value inferred from experiment, and a few metals that hardly superconduct, or don't, got transitions of up to 12 K."}, "notes": ["In our test, V and two compounds of Ni got three to five times their measured transitions, and other crystals that are rich in V, Cr or Ni may too."], "caution": "Some of these results are doubtful; see the notes after them.", "structure": {"cell": {"a": 4.775, "c": 6.582}, "sites": [["V", "3c", 0.5, 0, 0], ["Ge", "6i", 0.1662, 0.3324, 0]], "relaxed_in": "r²SCAN", "starting_structure": "a calculated one from the Materials Project"}, "values": {"electron_phonon_coupling_lambda": null, "superconducting_temperature_K": null}, "ground_state": {"method": "r²SCAN", "program": "dft", "energy_above_hull_meV_per_atom": 95, "magnetic_order": "ferromagnetic"}, "notes_on_the_results": {"notes": ["No value is given. The ground state has moments, which a run in PBEsol didn't keep, and this calculation is of the crystal without them.", "The run's numbers follow all the same. They may be far off.", "The DFT code relaxed the crystal again in r²SCAN, where its volume is 0.2% smaller. Linear response gave its harmonic phonons and their coupling to the electrons, on a mesh that stands for a supercell 13 Å wide. The electrons' smearing of 0.4 eV, with which the phonons were calculated, can hide a weak charge-density wave. For the sums over the Fermi surface, the phonons and their coupling were interpolated onto a much denser mesh.", "Coupling: λ = 0.54, with 0.86 states per eV per atom at r²SCAN's Fermi level. The density of states is averaged over much less than 0.1 eV, and a mean over that range differs from it. The phonons that couple have a logarithmic mean of 23.1 meV and a root mean square of 25.1 meV, so λ⟨ω²⟩ = 341 meV². That product goes inversely as the mass of the atoms that move, so it weighs light atoms most, and compares the strength of scattering only between crystals of like masses. The highest phonon is 36.9 meV.", "Phonons under 25.6 meV give half of λ. By wavevector, the 44% of the zone that couples most strongly gives half. The three lowest of the 27 branches give 11%. By the atoms that move, V gives 0.20 and Ge gives 0.34.", "Transition: the isotropic Eliashberg equations give 2.6 K with an assumed repulsion of μ* = 0.13 at the phonons' root mean square energy, 4.1 K with 0.10 and 1.4 K with 0.16. McMillan's formula gives 2.8 K, and Allen and Dynes's 2.9 K.", "The anisotropic equations, which let the gap vary over the Fermi surface as it can in a clean crystal, and follow the density of states away from the Fermi level, give 2.9 K. At a quarter of that temperature, the middle 90% of the states at the Fermi level have gaps of 0.37 to 0.50 meV, a spread of 29% of their mean.", "The coupling makes the electrons 1 + λ = 1.54 times as heavy, and with that their heat capacity over the temperature is γ = 9.36 mJ/(mol K²) per formula unit. The bands alone give a plasma energy of E = 2.6 eV and a Fermi speed of v = 0.21 × 10⁶ m/s, in the mean over directions. Without defects, the London penetration depth is then ħc√(1 + λ)/E = 95 nm. Mitrović's fit gives a superconducting gap of Δ = 0.393 meV for the isotropic transition, and so a coherence length of ħv/(πΔ(1 + λ)) = 71.5 nm.", "With an eighth of the points on the mesh for the Fermi surface, λ comes out 8% lower, and the transition 0.8 K lower. That is usually mostly the coarser mesh's own error, and no error bar. The full mesh's density of states is within 3% of the converged one. The phonons' own mesh wasn't refined. At q = (0.5, 0, 0) and q = (0.5, 0, 0.5) in the reciprocal axes of the cell that is given, where a distortion would double the primitive cell, the phonons are merely interpolated, so an instability there could be missed.", "The Fermi level lies on a narrow peak, where the density of states is 59% above its mean over about 0.2 eV either way. The smeared phonons don't feel that peak, and scattering would wash it out, so λ may be too high. Spin fluctuations are left out, and if they are strong here they would lower the transition, or remove it.", "The remaining notes are on the crystal's structure and ground state.", "Learned potentials relaxed some other structures of this formula and put them higher, and DFT didn't calculate them, so one may still be lower.", "DFT often gives a metal weak moments that the real one lacks, so this one's may not be real."]}, "run_times": {"this_property": ["r²SCAN single point, 2 runs (9 atoms): 7 s (100 k-points) and 22 s (968 k-points) on 4 vCPUs (AMD EPYC).", "r²SCAN relaxation (9 atoms, 384 k-points, 5 steps): 22 s on 4 vCPUs (AMD EPYC).", "r²SCAN DFPT electron–phonon coupling with its ground state, Boltzmann resistivity and Eliashberg equations (9 atoms, 486 k-points, 18-point q-mesh, 9,216-point fine k- and q-mesh): 91 min on 60 vCPUs (Intel Xeon).", "Together these used 91 vCPU-hours."]}}